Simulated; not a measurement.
{"material": "amorphous SiO₂/largely crystalline HfO₂ with an oxide layer of 75% Yb and 25% Sr", "family": "dipole layers between amorphous silica and largely crystalline hafnia", "design": {"dopant": "Yb", "codopant": "Sr", "share": 25}, "added_cations_1e14_per_cm2": {"Sr": 1.81, "Yb": 5.44}, "method": "Learned potentials made this structure. NEP89 quenched the two films, and PET-MAD relaxed them, and then, with every mass set to 25 u, melted the middle of the stack at 5000 K, held it at 3200 K for 4.5 ps, cooled it to 1400 K in 9 ps and then to 100 K, and relaxed it. r²SCAN in VASP at 420 eV (PAW, Γ point, dipole correction) then relaxed it for up to 12 steps, towards 0.12 eV/Å. Atoms tagged 0 stayed where the potentials put them, and those tagged 2 moved as one body. A threshold shift is the vacuum step of a blank, which is the same stack with a layer of HfO₂, less this stack's. The learned potential is poor for open 4f shells, so it melted Lu in place of Yb, and only the DFT relaxation tells the two apart. There Yb is trivalent, with its 4f electrons held in the core, so their levels are left out of the gap. Our DFT code has no PAW file of Eu, Gd or Yb with 4f in the core, so VASP calculated these cells. The undoped ones are our DFT code's.", "check_against_measurements": "This method missed its check: for six elements, differences between mean shifts were 0.32 V off, where 0.25 was allowed and predicting no change gives 0.44. That supports a large change's direction, and not its size. The other quantities are unchecked. Measured with Sr alone, in other stacks: the most negative of five caps of unknown dose (Kirsch et al., Applied Physics Letters, 2008), whose shifts were 0.25 to 0.6 V in size (Sivasubramani et al., VLSI Symposium 2007). No measured shift was compared for Yb.", "limits": "There is no silicon channel, gate metal or fixed charge, and the layer was put at the interface by hand. The potentials have no explicit long-range electrostatics. PET-MAD's energies favour large dipoles more than r²SCAN's do, so it probably exaggerates differences between layers. The slab's free faces can set its gap. The melt's height is fixed by an assumed volume for each oxide, which the added thickness mostly repeats.", "note": "This is one small glass. Its step scatters from glass to glass by 0.6 to 1.2 V, depending on the layer, so only the mean of many is a prediction. A state's shares are of its weight inside VASP's PAW spheres, and another division would give other shares.", "zero_of_the_shifts": "The blank only adds HfO₂ to HfO₂, which should shift nothing, yet its vacuum step lies 0.26 ± 0.05 V from that of the stack with no layer, for an unknown cause. So the zero of these shifts is unsure by about that much, and those from the blank were mostly more negative than the measured ones.", "threshold_shift_of_all_cells_V": {"mean": -0.468, "standard_error": 0.078, "cells": 127, "mean_from_the_stack_with_no_layer": -0.205}, "r2SCAN": {"vacuum_step_hafnia_less_silica_eV": -0.361, "slab_gap_eV": 4.237, "highest_filled_state_shares": {"O": 0.88, "Si": 0.0, "Hf": 0.04, "Yb": 0.07, "Sr": 0.0}, "lowest_empty_state_shares": {"O": 0.37, "Si": 0.16, "Hf": 0.03, "Yb": 0.42, "Sr": 0.02}, "threshold_shift_V": -0.186, "largest_force_left_eV_per_angstrom": 1.291, "dopants": {"Sr": {"effective_coordination_number": 5.84, "oxygen_bond_angstrom": 2.567, "share_of_its_oxygens_on_Si": 0.62, "share_of_its_oxygens_on_Hf": 0.69}, "Yb": {"effective_coordination_number": 4.79, "oxygen_bond_angstrom": 2.16, "share_of_its_oxygens_on_Si": 0.39, "share_of_its_oxygens_on_Hf": 0.65}}, "Si_O_Si_bridges": 40, "oxygens_on_one_Si": 16, "O_O_bonds": 0}, "structure_from_the_learned_potentials": {"cell_angstrom": [10.5, 10.5, 29.0], "elements": "O O Si Si O O O O O Si O O O Si Si Si O O Si O Si O O Si O Si O Si O O O O O O O Si Si O Si O Si Si Si O O O Si Si O Si O O O O Si O O Si O O O O O O Si O O O O O Si O Hf O O O O Hf Hf Hf O O O O O Hf O Hf O Hf O O O O Hf Hf O O Hf O O O Hf Hf Hf O O O O Hf O O Hf O O Hf Hf O O O O O O O O Hf O Hf O O O O Hf O O O Hf Hf O Hf O O Hf O O O Yb O Yb Yb O Yb O O Yb O Yb Sr Sr O O O O", "tags": "0101110001010011111010110011101101100000001000010100000110111011010100112212122211112121211122221212111212221122211211221221111211121221222112121111111111111111111", "positions_angstrom": [[4.548, 9.423, 6.22], [9.793, 3.328, 9.392], [1.286, 8.733, 8.829], [1.119, 3.157, 12.268], [6.179, 1.714, 12.302], [4.002, 0.995, 10.915], [8.358, 1.677, 8.39], [8.595, 7.397, 7.683], [8.01, 4.345, 7.495], [5.029, 6.609, 10.034], [7.079, 8.586, 5.73], [1.292, 2.21, 10.921], [4.397, 6.359, 8.607], [4.321, 5.8, 7.11], [6.358, 8.775, 11.468], [4.914, 0.722, 12.287], [9.13, 8.954, 9.626], [7.149, 7.419, 11.979], [7.387, 9.43, 16.435], [0.946, 1.65, 8.372], [9.374, 7.457, 9.089], [2.76, 8.645, 8.141], [6.006, 1.614, 9.608], [1.496, 7.247, 15.126], [8.089, 6.135, 5.504], [7.242, 4.876, 6.15], [7.482, 9.935, 11.185], [4.408, 2.065, 9.751], [5.322, 9.584, 12.412], [6.336, 0.711, 5.248], [5.414, 8.179, 10.262], [4.039, 6.02, 11.198], [6.229, 2.314, 7.287], [6.427, 5.797, 10.02], [1.701, 2.599, 13.669], [0.662, 1.818, 6.761], [0.393, 9.435, 6.154], [3.767, 2.085, 8.222], [6.037, 2.273, 5.69], [2.039, 2.406, 6.185], [8.977, 3.139, 7.959], [6.831, 1.205, 8.288], [0.182, 1.962, 9.795], [0.237, 0.528, 5.855], [6.647, 10.227, 7.667], [4.456, 2.57, 5.549], [3.451, 2.866, 6.804], [9.099, 9.874, 10.945], [1.895, 8.942, 5.712], [3.581, 4.471, 11.576], [9.952, 2.892, 6.676], [6.951, 3.549, 5.178], [3.434, 4.455, 7.086], [9.718, 8.455, 5.561], [8.378, 7.651, 6.096], [4.12, 3.565, 10.314], [1.954, 4.512, 11.777], [3.227, 8.516, 6.567], [9.559, 0.955, 10.602], [8.101, 8.077, 16.019], [4.02, 0.823, 13.62], [3.613, 6.975, 6.24], [10.049, 3.374, 12.498], [7.584, 4.726, 12.032], [6.135, 9.835, 6.169], [8.942, 6.406, 10.274], [0.512, 7.299, 9.005], [9.891, 9.221, 12.164], [0.296, 9.447, 7.767], [5.799, 5.492, 6.544], [7.574, 6.065, 11.127], [1.509, 9.244, 10.33], [1.481, 0.342, 22.292], [5.316, 9.097, 21.813], [9.478, 0.107, 19.527], [0.113, 0.346, 23.765], [1.39, 0.46, 20.162], [9.318, 2.092, 23.393], [1.48, 7.342, 22.291], [9.318, 9.091, 23.395], [1.006, 2.012, 17.976], [4.187, 3.885, 12.938], [1.774, 9.269, 18.286], [1.282, 7.353, 20.191], [5.361, 7.345, 23.771], [6.948, 1.765, 15.652], [8.173, 0.342, 23.821], [7.76, 4.124, 18.017], [2.593, 2.092, 22.009], [5.346, 8.921, 19.449], [3.476, 2.546, 18.877], [5.542, 5.963, 14.66], [0.114, 7.345, 23.766], [8.173, 3.843, 23.82], [4.065, 9.091, 23.396], [6.73, 7.343, 22.297], [3.128, 0.883, 16.265], [0.066, 5.598, 21.808], [3.35, 2.309, 14.857], [7.841, 2.093, 22.009], [5.323, 2.975, 15.296], [4.409, 8.39, 17.598], [0.014, 2.011, 19.718], [1.48, 3.843, 22.292], [7.849, 0.711, 18.568], [8.172, 7.342, 23.822], [5.361, 0.344, 23.77], [7.842, 5.594, 22.008], [0.917, 5.855, 17.932], [5.217, 2.014, 19.648], [7.844, 9.092, 22.009], [5.362, 3.844, 23.771], [4.065, 5.592, 23.397], [6.08, 5.089, 17.674], [3.927, 7.533, 19.885], [4.066, 2.091, 23.398], [9.678, 7.041, 16.702], [6.543, 7.416, 20.164], [0.066, 9.097, 21.809], [5.315, 5.597, 21.814], [0.909, 3.916, 20.015], [0.113, 3.844, 23.764], [2.92, 3.843, 23.82], [6.857, 9.385, 18.0], [4.179, 0.156, 19.348], [0.306, 9.107, 19.657], [3.56, 5.488, 18.341], [6.73, 0.342, 22.298], [6.586, 0.389, 20.15], [8.369, 0.253, 16.61], [7.796, 2.723, 14.06], [2.921, 0.342, 23.82], [2.777, 7.399, 18.242], [0.066, 2.097, 21.807], [2.594, 9.093, 22.005], [8.691, 2.503, 19.148], [9.317, 5.592, 23.394], [6.729, 3.843, 22.297], [5.314, 2.098, 21.813], [10.414, 5.814, 19.681], [6.275, 1.906, 17.877], [2.92, 7.342, 23.819], [2.609, 0.673, 18.198], [2.593, 5.593, 22.007], [8.301, 2.794, 16.565], [2.864, 6.919, 16.006], [6.098, 4.315, 13.693], [9.701, 7.716, 18.669], [0.998, 8.009, 11.906], [8.121, 2.585, 11.996], [8.642, 5.185, 19.433], [4.476, 5.296, 16.269], [6.322, 10.169, 15.431], [0.656, 8.285, 16.051], [2.095, 3.979, 18.036], [1.992, 7.912, 13.705], [5.32, 5.735, 19.639], [4.186, 9.041, 15.044], [10.004, 3.772, 15.064], [2.81, 3.86, 16.041], [0.37, 6.072, 14.998], [8.851, 5.249, 16.714], [6.23, 3.749, 20.091]]}, "structure_after_r2SCAN": {"cell_angstrom": [10.5, 10.5, 29.0], "elements": "O O Si Si O O O O O Si O O O Si Si Si O O Si O Si O O Si O Si O Si O O O O O O O Si Si O Si O Si Si Si O O O Si Si O Si O O O O Si O O Si O O O O O O Si O O O O O Si O Hf O O O O Hf Hf Hf O O O O O Hf O Hf O Hf O O O O Hf Hf O O Hf O O O Hf Hf Hf O O O O Hf O O Hf O O Hf Hf O O O O O O O O Hf O Hf O O O O Hf O O O Hf Hf O Hf O O Hf O O O Yb O Yb Yb O Yb O O Yb O Yb Sr Sr O O O O", "tags": "0101110001010011111010110011101101100000001000010100000110111011010100112212122211112121211122221212111212221122211211221221111211121221222112121111111111111111111", "positions_angstrom": [[4.548, 9.423, 6.22], [9.801, 3.359, 9.375], [1.286, 8.733, 8.829], [1.16, 3.388, 12.169], [6.237, 2.005, 12.157], [3.981, 1.178, 10.958], [8.358, 1.677, 8.39], [8.595, 7.397, 7.683], [8.01, 4.345, 7.495], [5.044, 6.807, 9.981], [7.079, 8.586, 5.73], [1.316, 2.312, 10.921], [4.397, 6.359, 8.607], [4.321, 5.8, 7.11], [6.314, 8.996, 11.438], [4.975, 1.022, 12.284], [9.136, 9.023, 9.618], [7.131, 7.633, 11.909], [7.62, 10.175, 16.428], [0.946, 1.65, 8.372], [9.407, 7.523, 9.083], [2.76, 8.645, 8.141], [5.979, 1.616, 9.578], [1.892, 7.878, 14.938], [8.089, 6.135, 5.504], [7.242, 4.876, 6.15], [7.458, 10.104, 11.069], [4.424, 2.154, 9.737], [5.372, 9.88, 12.425], [6.336, 0.711, 5.248], [5.333, 8.391, 10.254], [4.157, 6.16, 11.186], [6.229, 2.314, 7.287], [6.481, 6.086, 9.903], [1.72, 3.003, 13.639], [0.662, 1.818, 6.761], [0.393, 9.435, 6.154], [3.767, 2.085, 8.222], [6.037, 2.273, 5.69], [2.039, 2.406, 6.185], [8.977, 3.139, 7.959], [6.831, 1.205, 8.288], [0.216, 2.013, 9.795], [0.237, 0.528, 5.855], [6.647, 10.227, 7.667], [4.456, 2.57, 5.549], [3.451, 2.866, 6.804], [9.081, 9.973, 10.914], [1.895, 8.942, 5.712], [3.639, 4.63, 11.486], [9.952, 2.892, 6.676], [6.951, 3.549, 5.178], [3.434, 4.455, 7.086], [9.718, 8.455, 5.561], [8.378, 7.651, 6.096], [4.216, 3.689, 10.264], [2.015, 4.669, 11.57], [3.227, 8.516, 6.567], [9.598, 1.037, 10.588], [8.39, 8.842, 16.038], [4.141, 1.305, 13.621], [3.613, 6.975, 6.24], [10.098, 3.677, 12.348], [7.596, 4.925, 11.899], [6.135, 9.835, 6.169], [8.974, 6.503, 10.267], [0.512, 7.299, 9.005], [9.812, 9.413, 12.212], [0.296, 9.447, 7.767], [5.799, 5.492, 6.544], [7.584, 6.291, 11.057], [1.465, 9.23, 10.345], [1.71, 1.124, 22.215], [5.545, 9.878, 21.736], [9.739, 0.881, 19.512], [0.342, 1.128, 23.688], [1.646, 1.218, 20.1], [9.547, 2.874, 23.315], [1.709, 8.124, 22.214], [9.547, 9.872, 23.318], [1.281, 2.729, 17.947], [4.157, 4.122, 12.923], [2.016, 9.999, 18.218], [1.516, 8.119, 20.124], [5.59, 8.127, 23.694], [7.111, 2.422, 15.671], [8.402, 1.124, 23.744], [8.109, 4.888, 17.816], [2.822, 2.874, 21.931], [5.556, 9.678, 19.394], [3.764, 3.294, 18.748], [5.817, 6.295, 14.493], [0.342, 8.127, 23.688], [8.402, 4.624, 23.742], [4.294, 9.872, 23.319], [6.958, 8.124, 22.22], [3.333, 1.524, 16.231], [0.295, 6.38, 21.731], [3.453, 2.886, 14.77], [8.07, 2.874, 21.932], [5.432, 3.508, 15.274], [4.631, 9.156, 17.534], [0.263, 2.762, 19.644], [1.71, 4.624, 22.214], [8.1, 1.436, 18.567], [8.401, 8.123, 23.745], [5.59, 1.126, 23.693], [8.071, 6.375, 21.931], [1.188, 6.631, 17.871], [5.479, 2.788, 19.577], [8.072, 9.873, 21.932], [5.59, 4.626, 23.694], [4.294, 6.373, 23.32], [6.401, 5.812, 17.557], [4.157, 8.256, 19.785], [4.295, 2.873, 23.321], [9.937, 7.85, 16.787], [6.772, 8.196, 20.093], [0.295, 9.878, 21.732], [5.544, 6.379, 21.737], [1.154, 4.678, 19.928], [0.342, 4.625, 23.686], [3.149, 4.625, 23.742], [7.085, 10.143, 17.987], [4.439, 0.917, 19.316], [0.588, 9.891, 19.616], [3.847, 6.2, 18.225], [6.959, 1.123, 22.221], [6.831, 1.178, 20.108], [8.587, 1.02, 16.604], [7.822, 3.091, 13.91], [3.15, 1.124, 23.743], [3.044, 8.1, 18.154], [0.295, 2.879, 21.729], [2.823, 9.874, 21.928], [8.992, 3.259, 18.92], [9.546, 6.374, 23.316], [6.958, 4.624, 22.22], [5.543, 2.879, 21.736], [10.71, 6.55, 19.638], [6.57, 2.651, 17.826], [3.149, 8.124, 23.741], [2.869, 1.403, 18.168], [2.822, 6.374, 21.93], [8.466, 3.669, 16.284], [3.196, 7.478, 15.876], [6.139, 4.611, 13.515], [9.938, 8.532, 18.635], [1.1, 8.392, 12.246], [8.189, 2.808, 11.894], [8.942, 5.991, 19.24], [4.772, 5.817, 16.148], [6.544, 10.861, 15.421], [0.982, 8.756, 15.983], [2.343, 4.696, 17.924], [2.45, 8.887, 13.722], [5.618, 6.477, 19.529], [4.362, 9.78, 15.082], [10.16, 4.573, 14.73], [2.956, 4.488, 15.9], [0.86, 6.824, 14.16], [9.318, 6.007, 16.529], [6.489, 4.508, 20.029]]}, "run_times": ["melt and quench of 2 cells with the learned potential PET-MAD, 64 runs (163 atoms): 2,283 to 5,986 s each on 4 vCPUs (AMD EPYC, Intel Xeon).", "r²SCAN relaxation in VASP, 127 runs (163 atoms): 1,312 to 5,011 s each on 16 vCPUs (AMD EPYC, Intel Xeon).", "HSE06 single point in VASP, 4 runs (163 atoms): 970 to 1,998 s each on 16 vCPUs (AMD EPYC)."]}